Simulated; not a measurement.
{"formula": "Pd4PtCu3", "space_group": "Immm", "property": "electric field gradients and quadrupole couplings", "method": {"name": "r²SCAN", "program": "our DFT code", "known_error": "These runs use's own PAW data, which differ from the ground state's."}, "notes": ["The gradients are for atoms at rest. Vzz is the tensor's principal value of largest size. A coupling is the size of eQVzz/h, for the isotope's tabulated quadrupole moment Q (Stone, IAEA, INDC(NDS)-0833, 2021). A site's number counts its element's sites in the structure's order.", "Spin–orbit coupling is left out, which can move the gradients at and beside Pt. In our tests it moved some heavy elements' by next to nothing, and Bi's in Bi₂Se₃ by over half.", "We haven't compared a gradient at Pt with measurement, so the known error doesn't cover it."], "caution": "Some of these results are doubtful; see the notes after them.", "values": {"sites": {"Pd1": {"Vzz_1e21_V_per_m2": -1.22, "asymmetry": 0.35, "isotope": "105Pd", "quadrupole_coupling_size_MHz": 19.5, "highest_NQR_line_MHz": 5.71}, "Pd2": {"Vzz_1e21_V_per_m2": -1.08, "asymmetry": 0.71, "isotope": "105Pd", "quadrupole_coupling_size_MHz": 17.2, "highest_NQR_line_MHz": 4.78}, "Pt": {"Vzz_1e21_V_per_m2": -3.49, "asymmetry": 0.27, "Vzz_axis": "along b"}, "Cu1": {"Vzz_1e21_V_per_m2": -1.47, "asymmetry": 0.8, "isotope": "63Cu", "quadrupole_coupling_size_MHz": 7.8, "highest_NQR_line_MHz": 4.3}, "Cu2": {"Vzz_1e21_V_per_m2": -0.93, "asymmetry": 0.12, "isotope": "63Cu", "quadrupole_coupling_size_MHz": 4.96, "highest_NQR_line_MHz": 2.49}}}, "structure": {"cell": {"a": 2.824, "b": 4.386, "c": 17.756}, "sites": [["Pd", "4i", 0, 0, 0.2652], ["Pd", "4j", 0.5, 0, 0.1304], ["Pt", "2a", 0, 0, 0], ["Cu", "2c", 0.5, 0.5, 0], ["Cu", "4j", 0.5, 0, 0.3877]], "relaxed_in": "r²SCAN", "starting_structure": "a calculated one from the Alexandria database"}, "ground_state": {"method": "r²SCAN", "program": "our DFT code", "energy_above_hull_meV_per_atom": 51, "magnetic_order": "none"}, "notes_on_the_results": {"notes": ["At Pt, a coarser mesh of k-points changes the gradient by 6%.", "By Löwdin's projections in our DFT code, Pt's d orbitals hold 9.10 electrons, and dxy + dx²−y² − (dxz + dyz)/2 − dz² is −0.18, with z along the axis of Vzz. These counts move charge from anions to cations, so they compare only between sites with like neighbours, and to about 0.03 electron. A positive imbalance makes Vzz more positive, but uneven p orbitals, which aren't counted, often outweigh it.", "The gradient at Pd1, Pd2 and Pt is what is left of large parts that cancel. In our repeats of gradients over 0.3 × 10²¹ V/m² that passed our other checks, our DFT code's and VASP's sizes differed by over a quarter at 3 of 36 sites of Pd.", "At Pd1, Pd2, Cu1 and Cu2, a coarser mesh of k-points may change the gradient by up to a quarter, or by 0.04 × 10²¹ V/m² where it is small.", "Where the asymmetry is near 1, Vzz's sign and axis say little.", "The remaining notes are on the crystal's structure and ground state.", "Another structure of this formula, one from Alexandria in space group Pmma, lies 28 meV per atom below the crystal."]}, "run_times": {"this_property": ["Our DFT code, r²SCAN single point with electric field gradients (8 atoms, 4,096 k-points): 32 s on 16 vCPUs (Intel Xeon).", "Our DFT code, r²SCAN single point with electric field gradients on a coarser k-mesh as a check (8 atoms, 1,728 k-points): 2.1 min on 4 vCPUs (Intel Xeon).", "Our DFT code, r²SCAN single point (8 atoms, 768 k-points): 76 s on 4 vCPUs (Intel Xeon).", "Together these used 22 vCPU-minutes."]}}